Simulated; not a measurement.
{"formula": "ZrCoRhIn", "space_group": "F-43m", "property": "relaxed structure and formation energy", "method": {"name": "r²SCAN", "program": "dft", "known_error": "On magnetic metals in our tests, it missed measured formation enthalpies by 0.08 eV per atom and volumes by 2% on average. Its competing phases and elements may have used any of our builds. Put on one zero, their energies agreed within 0.13 meV per atom in nine of ten, but about one magnetic run in fifty ended in another state."}, "notes": ["A learned potential took the relaxation's first steps, and DFT finished it. No distortion of lower symmetry was looked for, except any that an order of spins or orbitals brings, so the crystal may be unstable against one.", "The hull is built from a list of measured and predicted phases of these elements, in the same method. Most of those were relaxed by a learned potential and then loosely by DFT, which in a few left the potential's cell as it was.", "In our tests the cohesive energies of 22 transition metals missed by 0.4 eV per atom on average, and a compound carries its elements' errors in proportion.", "The states at the Fermi level are averaged over about 0.1 eV.", "Our list of phases has no other structure of this formula, so none was compared.", "r²SCAN puts the magnetic metals Cr, Fe and Co too low in energy beside many of their compounds, so one that has been made can seem unstable, most of all where that element is among its competing phases. In our tests, the formation energies of CoSb, Co₂P, Zr₂Co, HfCo₂, FeGe, FeSi and Cr₃Si lay about 0.1 to 0.2 eV per atom above measured ones, but those of Pt's alloys with Cr or Fe (CrPt₃, FePt, FePt₃ and Fe₃Pt) lay about as far below.", "r²SCAN can give a metal moments that are too large, or that the real one lacks, and can choose the wrong order."], "values": {"formation_energy_eV_per_atom": -0.579, "energy_above_hull_meV_per_atom": 0, "cohesive_energy_eV_per_atom": 5.14, "band_gap_eV": 0.0, "states_at_fermi_level_per_eV_per_atom": 0.31, "unenhanced_sommerfeld_coefficient_mJ_per_K2_per_mol_of_atoms": 0.74, "density_g_per_cm3": 9.33, "volume_Å3_per_atom": 16.38, "magnetic_order": "antiferromagnetic", "kind_of_order_is_decided_in_this_method": true, "net_moment_μB_per_formula_unit": 0.0, "dimensions_of_bonding": 3, "is_polar": false, "nearest_neighbours_Å": {"Co–In": 2.77, "Zr–Co": 2.77, "Zr–Rh": 2.77}, "neighbours": {"Zr": "4 Co at 2.77 Å, 4 Rh at 2.77 Å and 6 In at 3.20 Å", "Co": "4 Zr at 2.77 Å, 4 In at 2.77 Å and 6 Rh at 3.20 Å", "Rh": "4 Zr at 2.77 Å, 4 In at 2.77 Å and 6 Co at 3.20 Å", "In": "4 Co at 2.77 Å, 4 Rh at 2.77 Å and 6 Zr at 3.20 Å"}, "lowest_mixture_of_other_formulas": [{"formula": "Co2ZrIn", "space_group": "Fm-3m", "share_of_atoms": 0.5, "formation_energy_eV_per_atom": -0.304, "structure_is_from": "the Materials Project"}, {"formula": "Rh2ZrIn", "space_group": "I4/mmm", "share_of_atoms": 0.5, "formation_energy_eV_per_atom": -0.85, "structure_is_from": "OQMD"}], "energy_above_that_mixture_meV_per_atom": -3}, "structure": {"cell": {"a": 6.399}, "sites": [["Zr", "4a", 0, 0, 0], ["Co", "4c", 0.25, 0.25, 0.25], ["Rh", "4d", 0.75, 0.75, 0.75], ["In", "4b", 0.5, 0.5, 0.5]], "relaxed_in": "r²SCAN", "before_relaxation": {"source": "a calculated one from the Open Quantum Materials Database", "space_group": "F-43m", "cell": {"a": 6.412}, "sites": [["Zr", "4a", 0, 0, 0], ["Co", "4c", 0.25, 0.25, 0.25], ["Rh", "4d", 0.75, 0.75, 0.75], ["In", "4b", 0.5, 0.5, 0.5]]}}, "notes_on_the_results": {"notes": ["The formation energy is relative to ω-Zr (lower in r²SCAN than its usual form), ferromagnetic fcc Co (lower in r²SCAN than its usual form), fcc Rh and tetragonal In."]}, "run_times": {"relaxation_and_ground_state": ["The learned potential PET-OMat, first guess at the structure, which DFT may not use (4 atoms): 12 s on 4 vCPUs (AMD EPYC).", "r²SCAN single point, 7 runs: from 6 s (4 atoms, 8×8×8 k-mesh, light settings) to 45 s (8 atoms, 640 k-points, spin-polarised) on 4 vCPUs (AMD EPYC), summing to 2.4 min.", "r²SCAN relaxation (4 atoms, 8×8×8 k-mesh, spin-polarised, 4 steps): 14 s on 4 vCPUs (AMD EPYC).", "r²SCAN relaxation (4 atoms, 15×15×15 k-mesh, spin-polarised, 3 steps): 12 s on 16 vCPUs (AMD EPYC).", "r²SCAN single point with band energies (8 atoms, 640 k-points, bands at 186 k-points, spin-polarised): 24 s on 16 vCPUs (AMD EPYC).", "Together these used 21 vCPU-minutes."]}}